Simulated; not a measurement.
{"material": "amorphous Si₇₀Zn₃₀ oxide", "nominal_atomic_percent": {"O": 62.96, "Si": 25.93, "Zn": 11.11}, "how_its_cells_were_made": "The learned potential PET-MAD-S 1.6 cooled 6 melts of about 100 atoms (starting temperature 3900 to 4500 K) at 85 to 99 K/ps, with its pressure corrected to DFT's, to 45% of their starting temperature, and then to 300 K in a few ps. VASP, in r²SCAN+rVV10 without spin, then relaxed each glass's atoms and volume at 0 K. Springs kept the hot anions from pairing. So fast a quench leaves more disorder than a real glass has, and the composition may really crystallise or unmix.", "cell": "Number 1 of 6. One cell's values scatter about the glass's.", "atoms_in_the_cell": {"O": 63, "Si": 26, "Zn": 11}, "structure": {"method": "A learned potential's quench, last relaxed in r²SCAN+rVV10 by our DFT code.", "cubic_cell_side_angstrom": 11.237, "positions_angstrom": {"O": [[9.88, 5.82, 7.58], [10.34, 8.99, 3.87], [2.13, 7.9, 3.09], [2.43, 3.07, 7.37], [8.22, 5.19, 3.68], [4.14, 6.33, 2.35], [2.89, 9.23, 5.25], [11.04, 8.8, 9.83], [0.28, 7.64, 6.55], [10.76, 11.0, 5.33], [7.63, 4.88, 8.76], [3.42, 1.05, 11.19], [5.43, 3.6, 9.2], [8.51, 9.44, 5.8], [4.1, 9.57, 2.96], [8.65, 9.17, 2.0], [3.87, 3.32, 1.58], [1.99, 6.65, 0.73], [2.52, 9.66, 0.24], [7.18, 1.67, 8.55], [5.53, 5.67, 6.6], [1.63, 10.53, 3.22], [8.91, 10.89, 9.52], [11.1, 8.89, 1.31], [5.78, 1.97, 0.38], [6.51, 7.69, 1.85], [6.24, 5.28, 11.13], [5.9, 4.21, 4.4], [9.19, 0.85, 7.15], [5.42, 6.34, 9.05], [4.67, 1.22, 8.35], [8.06, 3.16, 11.07], [1.85, 5.29, 3.09], [6.76, 3.7, 2.08], [8.64, 7.0, 9.76], [6.27, 10.37, 1.84], [4.37, 0.9, 2.38], [1.27, 2.39, 2.26], [9.69, 2.09, 9.38], [5.65, 3.0, 6.68], [2.11, 2.25, 4.78], [5.78, 11.16, 4.36], [10.36, 5.85, 4.95], [0.33, 1.8, 6.65], [10.28, 1.64, 2.94], [10.56, 2.86, 0.53], [0.11, 10.69, 7.88], [4.65, 10.18, 7.02], [1.01, 5.09, 6.49], [7.33, 8.94, 11.01], [10.46, 4.24, 2.76], [3.56, 4.45, 5.56], [9.93, 4.67, 9.95], [2.92, 10.72, 9.09], [9.9, 6.8, 2.47], [5.43, 8.41, 5.1], [0.97, 0.32, 10.94], [3.98, 7.77, 7.22], [8.64, 11.14, 3.88], [3.22, 5.47, 7.95], [8.03, 2.54, 4.09], [7.97, 1.38, 1.76], [2.68, 0.56, 6.71]], "Si": [[4.24, 8.9, 6.09], [5.17, 4.29, 5.83], [10.02, 8.42, 2.4], [9.6, 3.21, 10.53], [7.27, 3.91, 3.62], [8.65, 1.02, 8.68], [10.72, 0.45, 6.8], [5.17, 10.85, 2.93], [9.54, 10.07, 4.76], [7.16, 9.11, 1.38], [9.06, 5.65, 8.96], [1.92, 1.93, 6.35], [7.15, 2.53, 0.98], [3.74, 0.05, 7.81], [2.48, 4.58, 6.82], [11.0, 2.89, 2.07], [4.29, 1.84, 1.05], [11.0, 6.14, 6.4], [6.2, 4.97, 9.53], [5.77, 2.37, 8.19], [8.69, 1.34, 3.21], [4.54, 6.36, 7.7], [2.62, 9.31, 3.65], [9.81, 5.54, 3.48], [2.46, 6.5, 2.25], [2.52, 11.05, 10.64]], "Zn": [[10.9, 10.88, 9.79], [1.07, 1.02, 3.74], [4.95, 4.91, 1.35], [7.05, 7.01, 11.12], [2.55, 3.58, 3.18], [9.02, 8.91, 10.0], [5.18, 7.69, 3.24], [1.1, 8.07, 11.16], [0.16, 8.74, 7.96], [1.03, 10.39, 1.39], [6.81, 9.91, 5.25]]}}, "density": {"method": "The volume that VASP's r²SCAN+rVV10 gave after the learned potential's quench.", "known_error": "It was 4% from the measured density (root mean square) in 45 oxide glasses and dense films.", "g_per_cm3": 2.88}, "thermal_conductivity": {"method": "Calculated by the harmonic theory of Allen and Feldman, in r²SCAN+rVV10 without spin, by our plane-wave PAW DFT code. That relaxed the cell's atoms again at its volume, to 0.003 eV/Å, and found its force constants by perturbation theory, at 500 eV and Γ. They were interpolated to 4×4×4 wavevectors, with the long-ranged forces of the Born charges. A mode's diffusivity sums its couplings to the others by the heat flux, and we gave that sum's delta function a Gaussian's standard deviation of 1.4 meV, which is four spacings of the lower half of the modes. The modes have Bose–Einstein statistics, and the structure is frozen at every temperature. Anharmonicity, the long free paths of sound waves, any electrons' heat and a film's interfaces are left out.", "known_error": "It usually reads low, and it failed its check on films. For about 55 bulk oxide glasses at room temperature, it gave a median 0.8 of the measured value, and 0.65 to 1.1 for eight in ten. About a quarter of those were measured as diffusivities, which we multiplied by our own heat capacities. For 19 oxide and nitride films the median was 0.8 too, but that range was 0.5 to 1.6, and it predicted the changes between one laboratory's films no better than assuming none. In–Zn and In–Ga–Zn oxides read 0.45 to 0.75, and no oxide of Hf or Zr could be checked. Other temperatures are nearly unchecked, and the cold values can be much lower still, as Si₃N₄'s was at 100 K.", "at_300_k_w_per_m_k": 0.761, "along_x_y_and_z_at_300_k_w_per_m_k": [0.751, 0.781, 0.752], "by_temperature_w_per_m_k": {"100 K": 0.411, "150 K": 0.548, "200 K": 0.642, "250 K": 0.71, "300 K": 0.761, "400 K": 0.833, "500 K": 0.878, "600 K": 0.908}}, "dielectric_response": {"method": "Perturbation theory in r²SCAN+rVV10 by our DFT code, on a shifted 2×2×2 mesh, with the ions' part from the harmonic modes at Γ. One soft mode can dominate that part in a cell.", "known_error": "These weren't themselves checked against measurements. In 356 oxide cells both constants were a median 2% above those of a method in VASP, whose static constant erred by about 25% against measured oxides. That one was 1.6 to 1.8 times too high for five of nine films with much La or Zr, and only 0.4 to 0.6 of the four highest measured constants, those of Nb₂O₅, SrTa₂O₆, LaLuO₃ and a bismuth borate.", "electronic_dielectric_constant": 2.43, "static_dielectric_constant": 5.44, "mean_born_charges_e": {"O": -1.66, "Si": 3.22, "Zn": 1.93}}, "run_times": ["r²SCAN+rVV10 relaxation, perturbation theory with a field and Allen–Feldman sums in our DFT code (100 atoms): 566 s on 16 vCPUs (AMD EPYC)."]}